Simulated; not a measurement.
{"formula": "TiGe2", "space_group": "Fddd", "property": "dilute substitutional solute", "of": {"solute": "As"}, "method": {"name": "r²SCAN supercell, relaxed in a fixed cell and corrected for its strain", "program": "dft", "known_error": "In pure non-magnetic metals, plain r²SCAN missed 22 measured heats of solution by 0.13 eV on average and up to 0.5, 32 changes of volume by 0.6 Å³ and up to 3.8, with transition metals' the worst, and 18 bindings with a vacancy by 0.07 eV and up to 0.2, and all three heats at saturation were 0.3 to 0.7 eV too high; no compound was checked."}, "notes": ["One atom of As took the place of one of Ge or Ti in a supercell of 48 atoms that repeats every 10.0 Å, and the atoms were relaxed in the fixed cell. Each of two unlike sites was calculated.", "No site between the atoms was calculated. Each relaxation kept its starting symmetry, so a lower form with less would have been missed. Zero-point motion and the entropy of vibrations are left out.", "The remaining notes are on the crystal's structure and ground state.", "A real form can lie above another if it is made at high pressure or temperature. DFT can also misrank two forms, as r²SCAN puts rutile above anatase, and hcp Co above bcc."], "caution": "The crystal's structure or ground state is in some doubt; see the notes after the results.", "structure": {"origin_choice": 2, "cell": {"a": 5.031, "b": 8.618, "c": 8.755}, "sites": [["Ti", "8a", 0.125, 0.125, 0.125], ["Ge", "16f", 0.125, 0.4572, 0.125]], "relaxed_in": "r²SCAN", "starting_structure": "a calculated one from the Materials Project"}, "values": {"replaces": "Ge", "heat_of_solution_from_its_element_eV": -0.3, "chemical_potential_of_the_replaced_atom_for_that_heat_from_its_element_eV": 0.0, "heat_of_solution_at_saturation_eV": 0.5, "change_of_volume_Å3_per_solute_atom": 0.1}, "ground_state": {"method": "r²SCAN", "program": "dft", "energy_above_hull_meV_per_atom": 48, "magnetic_order": "none"}, "notes_on_the_results": {"notes": ["Its heat of solution on Ge is −0.30 eV, counted from black As (space group Cmce, not its usual form), so dissolving it gives off heat. That is for the growth of the host that favours the solute most, with a chemical potential, counted from the element at 0 K, of 0.00 eV for Ge, in equilibrium with solid Ti₅Ge₄ from the Materials Project. It would be 3.22 eV on Ti, in the growth that favours each. At saturation the heat on Ge is 0.50 eV, with chemical potentials, counted from the elements at 0 K, of −0.79 eV for As and 0.00 eV for Ge, in equilibrium with elemental Ge and solid TiAs from the Materials Project. The higher that is, the less dissolves. The host lies 48 meV per atom above its competing phases, which set the chemical potentials. Its own atoms' are on average that much higher, and one element's may be several times that, which would shift the heats.", "Relaxing moves the nearest atoms: 5 Ti by 0.03 Å inwards on average; 5 Ge by 0.04 Å outwards on average. By the cell's stress and the host's bulk modulus, each atom of As would hardly change the crystal's volume, by 0.1 Å³. No moment was put on the solute.", "The remaining notes are on the crystal's structure and ground state.", "Another structure of this formula, one built by analogy with a form of HfGe₂, in space group Cmcm, lies 10 meV per atom below the crystal."]}, "run_times": {"this_property": ["Choice of a supercell: 3 s on 16 vCPUs (AMD EPYC).", "r²SCAN single point, 3 runs (6 atoms, 12×12×12 k-mesh): 22 to 30 s each on 4 vCPUs (AMD EPYC), summing to 79 s.", "r²SCAN single point, 4 runs (48 atoms): from 62 s (3×3×3 k-mesh, spin-polarised) to 2.2 min (6×6×6 k-mesh) on 16 vCPUs (AMD EPYC), summing to 6.4 min.", "r²SCAN relaxation in a fixed cell, 4 runs (48 atoms, 3×3×3 k-mesh): from 43 s to 50 s (both of those: 5 steps) on 16 vCPUs (AMD EPYC), summing to 3.1 min.", "Together these used 2.6 vCPU-hours.", "Its runs, timed or not, include those on the perfect crystal, but not any shared ones behind its elements' energies and its competing phases."]}}